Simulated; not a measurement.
{"formula": "CoAs3", "space_group": "Im-3", "property": "a first look at the mean thermal expansion and, from orthorhombic up, each axis's", "method": {"name": "quasi-harmonic phonons in a learned potential, starting from the crystal as relaxed in r²SCAN", "program": "the learned potential PET-OMAD", "settings": {"potential": "PET-OMAD"}, "run_in": "PET-OMAD", "by_quantity": ["bulk modulus: PET-OMAD, Reuss's bound at 300 K, on a structure that the potential relaxed and DFT didn't", "Grüneisen parameter, linear thermal expansion: PET-OMAD, quasi-harmonic to first order, on a structure that the potential relaxed and DFT didn't, at 300 K", "heat capacity: PET-OMAD, quasi-harmonic to first order, at constant pressure, on a structure that the potential relaxed and DFT didn't, at 300 K", "mean linear thermal expansion: PET-OMAD, quasi-harmonic to first order, on a structure that the potential relaxed and DFT didn't"], "in_general": "The potential, not DFT, relaxes the crystal, whose phonons are calculated with it pulled and pushed. Grüneisen's relation gives the expansion, at the volume of 0 K. A potential's phonons can change erratically with strain. Which axis expands most is often wrong. The potential gives the forces and stresses. Our own scripts relax the crystal and take its compliance and force constants by finite differences, phonopy interpolates those, and the scripts sum over the modes.", "caveats": ["This first-order formula was chosen here over the full quasi-harmonic one because it matched measured expansions better, and this crystal may have been among those compared."]}, "structure": {"cell": {"a": 8.201}, "sites": [["Co", "8c", 0.25, 0.25, 0.25], ["As", "24g", 0, 0.1507, 0.3418]], "relaxed_in": "r²SCAN", "starting_structure": "a measured one from the Crystallography Open Database"}, "values": {"mean_linear_thermal_expansion_at_300_K_by_a_learned_potential_in_10⁻⁶/K": 7.2, "mean_linear_thermal_expansion_from_300_to_1000_K_by_a_learned_potential_in_10⁻⁶/K": 7.9, "mean_Grüneisen_parameter_at_300_K_by_a_learned_potential": 1.16, "thermal_pressure_coefficient_at_300_K_by_a_learned_potential_in_MPa/K": 2.55, "Reuss_bulk_modulus_at_300_K_by_a_learned_potential_in_GPa": "115.9 (and 119.3 at 0 K without vibrations)", "heat_capacity_at_constant_pressure_at_300_K_by_a_learned_potential_in_J/(K·mol_of_atoms)": 22.8, "thermal_expansion_along_a_at_300_K_by_a_learned_potential_in_10⁻⁶/K": 7.2, "thermal_expansion_along_b_at_300_K_by_a_learned_potential_in_10⁻⁶/K": 7.2, "thermal_expansion_along_c_at_300_K_by_a_learned_potential_in_10⁻⁶/K": 7.2}, "notes_on_the_results": {"notes": ["Thermal expansion, quasi-harmonic to first order, in the learned potential PET-OMAD, which learned PBEsol. The potential itself relaxed the crystal, to 17.02 Å³ per atom, and every value here is for that structure, which DFT didn't relax. The phonons are on a dense mesh, with the crystal pulled and pushed a little. It leaves out electrons, spins, defects, melting and other changes of phase, and any anharmonicity beyond the modes' shift with strain.", "At 300 K the mean linear coefficient is 7.2 × 10⁻⁶/K. The mean coefficient is 3.2 at 100 K, 6.3 at 200 K, 7.6 at 400 K, 7.8 at 500 K, 8.0 at 700 K, 8.1 at 1000 K and 8.1 at 1300 K, and averages 7.9 from 300 to 1000 K. The modes and the stiffness are kept as at 0 K, so a real crystal's coefficient usually rises further when hot.", "At 300 K the coefficient is the mean Grüneisen parameter, 1.16, times the heat capacity, 2.20 J/(K cm³), over three times the bulk modulus, 117.5 GPa by Reuss's bound, all at the volume that zero-point motion gives at 0 K. The first two multiply to the thermal pressure coefficient, by which the pressure rises at fixed volume: 2.55 MPa/K.", "The lowest third of the modes, at 131 cm⁻¹ on average and with 89% of their kinetic energy on As, have a Grüneisen parameter of 0.50, and add 1.1 × 10⁻⁶/K to the mean coefficient. For the middle third (215 cm⁻¹, 91% on As) those are 1.29 and 2.7, and for the highest (301 cm⁻¹, 54% on Co) 1.78 and 3.4.", "Zero-point motion changes the static crystal's volume by +0.44%, and warming to 300 K by a further +0.39%. That takes the bulk modulus from the static crystal's 119.3 GPa to 115.9. The heat capacity at 300 K is 22.6 J/(K·mol of atoms) at constant volume, and 22.8 at constant pressure."]}, "run_times": {"this_calculation": ["The learned potential PET-OMAD, relaxation (16 atoms): 7 s on 4 vCPUs (AMD EPYC).", "The learned potential PET-OMAD, relaxation, and quasi-harmonic phonons in supercells (16-atom unit cell): 1.8 min on 4 vCPUs (AMD EPYC).", "Together these used 7.7 vCPU-minutes."]}}